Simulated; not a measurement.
{"material": "amorphous Hf₀.₇Ta₀.₃O₂.₁₅ on monolayer MoSe₂", "family": "amorphous insulators on monolayer channels", "design": {"channel": "MoSe2", "host": "Hf", "guest": "Ta", "share": 0.3, "nitrogen": 0}, "what": "one periodic stack of amorphous Hf₀.₇Ta₀.₃O₂.₁₅ and monolayer MoSe₂, with two interfaces", "formula": "Hf28Mo12Ta12H8O90Se24", "method": "A stack is periodic, with one perfect trigonal prismatic sheet of 12 formula units between the two faces of a film of the insulator. The film was melted and quenched alone by the learned potential PET-MAD, with every mass set to 25 u, and four hydrogens on each face, which extra anions balance (two H₂O in an oxide). Restraints kept it within 21 Å, the anions apart, and each hydrogen on an anion near its face. That potential, with D3's dispersion, laid the sheet on the film and set the stack's height. Then r²SCAN+rVV10 relaxed its atoms for up to about eight steps at Γ, and r²SCAN at one other k-point lined up the sheet and the film's middle by the potentials at their atoms. The insulator's edges are medians over 6 cells of the glass alone, which PET-MAD quenched and r²SCAN relaxed. They are from PBE0 with 1/ε∞ of exact exchange, in one snapshot of PET-MAD's zero-point and 300 K vibrations. The sheet is cut from the 2H crystal, as r²SCAN+rVV10 relaxes that. Its edges are the free sheet's in HSE06, each moved as spin–orbit coupling moves r²SCAN's. The code is our DFT code, but for the crystal, the spin–orbit shifts and the glass's ε∞, which are VASP's.", "check_against_measurements": {"summary": "This method failed its check, against 20 barriers for holes by photoemission on MoS₂ and WS₂ of one or more layers. A change of insulator was 1.31 eV off (root mean square), where 0.5 was allowed and predicting no change gives 1.28. The values were 1.0 eV off, and the worst, one each of TiO₂ and ZnO, 2.5 eV. Three changes of channel on silica were 0.95 eV off, against 0.57. Six conduction edges by internal photoemission were from 0.4 eV too low to 1.4 eV too high. These figures are from before hydrogen was tethered to the anions in the melt. The channel's gap, which the barrier for electrons subtracts, is unchecked, as are the density, the permittivity and the bonds.", "properties": {}}, "caveats": ["The barriers rest on the dipoles of the film's faces, which the potential and the assumed amount of hydrogen set, and the standard errors leave that out. The potential feels no long-range field, and nothing keeps a film unpolarised. So a stack's barriers are for the film's middle, between faces whose own can differ by 2 eV. An insulator that is grown on a sheet may meet it quite differently, and its screening of the sheet's gap isn't included.", "A stack has a gap if r²SCAN gives it over 0.3 eV at its one k-point. The others are averaged in, and the mean is unsound if they are the majority.", "By our own rule, a cell is partly crystallised if its cations' strongest Bragg peak is over half a perfect crystal's. Glassy ones have 0.15 to 0.4 of it, and some lie between.", "The hybrid's gaps of these glasses can miss those of real films by about 2 eV either way. Silica's is 9.9 eV against a measured 8.9 (Afanas'ev and Stesmans, 2000).", "The quick quench leaves defects in some films, such as molecules of water, or silicon with under four anions."], "this_stack": {"electron_barrier_ev": 1.621, "hole_barrier_ev": 2.349, "r2scan_gap_at_one_k_point_ev": 2.0}, "mean_of_all_stacks": {"electron_barrier_ev": 1.272, "hole_barrier_ev": 2.693, "percent_with_a_gap": 100.0}, "partly_crystallised": false, "strongest_bragg_peak_of_the_cations": 0.312, "closest_pair_across_without_hydrogen": {"atoms": "Se–O", "angstrom": 3.04}, "hydrogens_on_no_anion": 0, "oxygens_with_two_or_more_hydrogens": 1, "quench_ps": 14.1, "structure_from_learned_potential": {"lattice_angstrom": [[11.46, 0.0, 0.0], [-5.73, 9.924, 0.0], [0.0, 0.0, 25.447]], "sites_fractional": [["Mo", 0.1846, 0.6651, 0.0547], ["Se", 0.8515, 0.3314, 0.9893], ["Se", 0.8516, 0.3312, 0.1196], ["Mo", 0.3529, 0.9987, 0.0555], ["Se", 0.0178, 0.6649, 0.9899], ["Se", 0.0183, 0.6639, 0.1202], ["Mo", 0.1854, 0.1664, 0.0559], ["Se", 0.853, 0.8318, 0.9901], ["Se", 0.8515, 0.8315, 0.1207], ["Mo", 0.3525, 0.4977, 0.0548], ["Se", 0.019, 0.1641, 0.9899], ["Se", 0.0179, 0.1655, 0.1204], ["Mo", 0.5198, 0.8321, 0.0546], ["Se", 0.1856, 0.4985, 0.9896], ["Se", 0.1827, 0.4965, 0.1182], ["Mo", 0.5188, 0.3319, 0.0551], ["Se", 0.1834, 0.998, 0.9924], ["Se", 0.1858, 0.9986, 0.1206], ["Mo", 0.6875, 0.6648, 0.0548], ["Se", 0.3517, 0.3311, 0.99], ["Se", 0.3529, 0.333, 0.1206], ["Mo", 0.8523, 0.9981, 0.0553], ["Se", 0.5203, 0.6643, 0.9904], ["Se", 0.5213, 0.6656, 0.1185], ["Mo", 0.686, 0.1649, 0.0547], ["Se", 0.3521, 0.8321, 0.99], ["Se", 0.3523, 0.8312, 0.1198], ["Mo", 0.8515, 0.4978, 0.0548], ["Se", 0.5194, 0.1654, 0.9902], ["Se", 0.5196, 0.1654, 0.1202], ["Mo", 0.0171, 0.8302, 0.0559], ["Se", 0.6852, 0.4975, 0.9895], ["Se", 0.6857, 0.4979, 0.1201], ["Mo", 0.0172, 0.33, 0.0542], ["Se", 0.6864, 0.9981, 0.9897], ["Se", 0.685, 0.9985, 0.1197], ["Hf", 0.7251, 0.9109, 0.506], ["Hf", 0.9487, 0.9694, 0.588], ["Ta", 0.9484, 0.6372, 0.7822], ["O", 0.5689, 0.0196, 0.8466], ["Ta", 0.6571, 0.4619, 0.8042], ["O", 0.1064, 0.692, 0.6014], ["O", 0.4622, 0.7317, 0.8801], ["O", 0.3807, 0.7012, 0.7665], ["O", 0.1028, 0.8489, 0.4721], ["O", 0.2616, 0.9515, 0.3369], ["O", 0.3803, 0.4568, 0.5467], ["Hf", 0.8346, 0.8695, 0.7376], ["Hf", 0.3775, 0.4378, 0.3776], ["Hf", 0.7587, 0.4083, 0.5179], ["O", 0.0916, 0.3169, 0.7535], ["O", 0.7126, 0.1894, 0.7416], ["O", 0.5975, 0.5414, 0.3642], ["O", 0.1171, 0.7976, 0.782], ["O", 0.8969, 0.3241, 0.5271], ["O", 0.8011, 0.8317, 0.3333], ["O", 0.5922, 0.5653, 0.834], ["O", 0.043, 0.9749, 0.7412], ["O", 0.4941, 0.6942, 0.6175], ["Ta", 0.4457, 0.8038, 0.5606], ["Ta", 0.0381, 0.3173, 0.3584], ["O", 0.3747, 0.9886, 0.5568], ["Ta", 0.9501, 0.2255, 0.4799], ["O", 0.5887, 0.9219, 0.3648], ["O", 0.5859, 0.9734, 0.5186], ["O", 0.8385, 0.5572, 0.8416], ["O", 0.7088, 0.3493, 0.3525], ["O", 0.4081, 0.2648, 0.3583], ["O", 0.6226, 0.3055, 0.669], ["O", 0.2779, 0.5906, 0.6787], ["O", 0.5436, 0.7339, 0.5208], ["O", 0.5309, 0.0997, 0.2979], ["O", 0.324, 0.0914, 0.4669], ["O", 0.3245, 0.0385, 0.8845], ["Hf", 0.0786, 0.5413, 0.5552], ["O", 0.1789, 0.0863, 0.2601], ["Hf", 0.3159, 0.4879, 0.6153], ["O", 0.3418, 0.4611, 0.8015], ["Hf", 0.897, 0.7235, 0.4894], ["Hf", 0.6708, 0.6872, 0.6344], ["O", 0.9868, 0.1276, 0.6417], ["O", 0.3462, 0.7947, 0.4967], ["Hf", 0.5684, 0.2943, 0.4127], ["Hf", 0.0949, 0.1748, 0.7115], ["Hf", 0.194, 0.6485, 0.7323], ["O", 0.935, 0.7811, 0.5707], ["Hf", 0.2609, 0.6359, 0.4338], ["O", 0.0885, 0.6255, 0.3917], ["O", 0.8247, 0.6952, 0.7625], ["O", 0.949, 0.3272, 0.4211], ["O", 0.5073, 0.4963, 0.6468], ["O", 0.3523, 0.6165, 0.2127], ["Hf", 0.1233, 0.8206, 0.396], ["O", 0.4708, 0.3934, 0.4436], ["O", 0.9145, 0.1298, 0.3525], ["O", 0.6987, 0.5611, 0.5156], ["Hf", 0.2251, 0.9714, 0.729], ["O", 0.6205, 0.6452, 0.2609], ["O", 0.8957, 0.1057, 0.548], ["O", 0.8512, 0.2062, 0.8243], ["Hf", 0.5814, 0.0952, 0.6783], ["O", 0.6352, 0.7531, 0.702], ["O", 0.744, 0.8503, 0.5806], ["O", 0.5339, 0.3999, 0.7486], ["O", 0.919, 0.3556, 0.682], ["O", 0.0449, 0.5268, 0.7868], ["O", 0.3944, 0.0563, 0.777], ["Hf", 0.4646, 0.7745, 0.6872], ["O", 0.2033, 0.4635, 0.3881], ["O", 0.1888, 0.2764, 0.3405], ["Ta", 0.8033, 0.4367, 0.6704], ["O", 0.2854, 0.6371, 0.5731], ["O", 0.9689, 0.4159, 0.3257], ["O", 0.7867, 0.5903, 0.6499], ["O", 0.1037, 0.2125, 0.4685], ["O", 0.858, 0.5955, 0.313], ["O", 0.3221, 0.8451, 0.4086], ["O", 0.9285, 0.9262, 0.5012], ["O", 0.253, 0.3208, 0.6631], ["O", 0.1441, 0.9441, 0.6496], ["Ta", 0.2988, 0.0615, 0.599], ["O", 0.8709, 0.061, 0.7413], ["Hf", 0.1368, 0.0492, 0.4744], ["O", 0.482, 0.9042, 0.6287], ["O", 0.9444, 0.584, 0.5119], ["O", 0.7739, 0.4382, 0.4385], ["Ta", 0.4418, 0.9541, 0.3443], ["O", 0.5153, 0.0944, 0.4036], ["Hf", 0.9088, 0.2434, 0.6087], ["O", 0.2711, 0.1743, 0.7291], ["Hf", 0.5084, 0.6804, 0.815], ["O", 0.3923, 0.0848, 0.6705], ["O", 0.151, 0.0575, 0.5584], ["O", 0.9988, 0.6256, 0.702], ["Hf", 0.7651, 0.9487, 0.381], ["O", 0.8732, 0.8457, 0.6602], ["O", 0.4042, 0.2431, 0.5996], ["O", 0.6881, 0.8477, 0.7991], ["O", 0.4163, 0.59, 0.4342], ["Hf", 0.7116, 0.0417, 0.7882], ["O", 0.1009, 0.0017, 0.3937], ["O", 0.1459, 0.517, 0.4869], ["Hf", 0.5111, 0.5465, 0.4932], ["O", 0.3925, 0.8009, 0.2981], ["Ta", 0.8816, 0.5001, 0.371], ["O", 0.9117, 0.6893, 0.4075], ["O", 0.5799, 0.2972, 0.8433], ["O", 0.6193, 0.8673, 0.2413], ["O", 0.5689, 0.9486, 0.7269], ["O", 0.1019, 0.3996, 0.5964], ["O", 0.7956, 0.4496, 0.7521], ["Hf", 0.2281, 0.1173, 0.3342], ["O", 0.5954, 0.2375, 0.4907], ["Hf", 0.9975, 0.7451, 0.6386], ["O", 0.2845, 0.8303, 0.7057], ["Ta", 0.471, 0.7026, 0.2689], ["O", 0.4052, 0.5671, 0.3188], ["O", 0.7163, 0.1404, 0.6249], ["Hf", 0.923, 0.3273, 0.7645], ["O", 0.806, 0.0708, 0.4503], ["Hf", 0.4396, 0.0058, 0.4771], ["Hf", 0.4294, 0.3095, 0.6789], ["Ta", 0.4723, 0.1067, 0.8405], ["O", 0.7193, 0.8131, 0.4403], ["Ta", 0.7243, 0.6506, 0.3174], ["O", 0.8468, 0.4257, 0.5975], ["H", 0.2708, 0.5309, 0.2153], ["H", 0.1532, 0.1325, 0.2355], ["H", 0.7046, 0.876, 0.2321], ["H", 0.5978, 0.1923, 0.3068], ["H", 0.2519, 0.4212, 0.7847], ["H", 0.4766, 0.8211, 0.8855], ["H", 0.2787, 0.0216, 0.9183], ["H", 0.3776, 0.403, 0.7923]]}, "structure_after_r2scan": {"lattice_angstrom": [[11.46, 0.0, 0.0], [-5.73, 9.924, 0.0], [0.0, 0.0, 25.447]], "sites_fractional": [["Mo", 0.1866, 0.6289, 0.0483], ["Se", 0.8533, 0.2948, 0.982], ["Se", 0.8529, 0.2939, 0.1132], ["Mo", 0.3542, 0.9622, 0.0483], ["Se", 0.0195, 0.6279, 0.9829], ["Se", 0.0193, 0.6264, 0.114], ["Mo", 0.1866, 0.1293, 0.0485], ["Se", 0.8531, 0.7937, 0.9829], ["Se", 0.8519, 0.7942, 0.114], ["Mo", 0.3543, 0.4615, 0.048], ["Se", 0.0201, 0.1278, 0.9826], ["Se", 0.0194, 0.1284, 0.1135], ["Mo", 0.5201, 0.7942, 0.0478], ["Se", 0.1872, 0.4623, 0.9828], ["Se", 0.1856, 0.4602, 0.1126], ["Mo", 0.5199, 0.2946, 0.0479], ["Se", 0.1835, 0.9593, 0.9854], ["Se", 0.1865, 0.9615, 0.1139], ["Mo", 0.6869, 0.6276, 0.0482], ["Se", 0.3532, 0.2948, 0.9826], ["Se", 0.3542, 0.2953, 0.1136], ["Mo", 0.8536, 0.961, 0.0481], ["Se", 0.5209, 0.6273, 0.9828], ["Se", 0.5213, 0.6281, 0.1132], ["Mo", 0.6872, 0.1282, 0.0476], ["Se", 0.353, 0.7956, 0.9831], ["Se", 0.3544, 0.7963, 0.1131], ["Mo", 0.8533, 0.4606, 0.048], ["Se", 0.5206, 0.1283, 0.9824], ["Se", 0.5212, 0.1287, 0.1133], ["Mo", 0.0177, 0.7924, 0.0491], ["Se", 0.6868, 0.4613, 0.9825], ["Se", 0.6867, 0.4607, 0.1133], ["Mo", 0.019, 0.294, 0.0476], ["Se", 0.6874, 0.9609, 0.9824], ["Se", 0.6866, 0.9613, 0.113], ["Hf", 0.7243, 0.9205, 0.5084], ["Hf", 0.9475, 0.98, 0.5915], ["Ta", 0.9513, 0.6477, 0.7838], ["O", 0.5656, 0.0229, 0.8483], ["Ta", 0.6582, 0.4654, 0.8069], ["O", 0.1065, 0.707, 0.6019], ["O", 0.4691, 0.7366, 0.88], ["O", 0.3852, 0.7147, 0.7687], ["O", 0.0981, 0.856, 0.4741], ["O", 0.2556, 0.9591, 0.3387], ["O", 0.3785, 0.4679, 0.5482], ["Hf", 0.8374, 0.8819, 0.7395], ["Hf", 0.3739, 0.4492, 0.3787], ["Hf", 0.7577, 0.4161, 0.5193], ["O", 0.0973, 0.3278, 0.7561], ["O", 0.7144, 0.1994, 0.7454], ["O", 0.5941, 0.5589, 0.3662], ["O", 0.1227, 0.8061, 0.784], ["O", 0.8965, 0.3344, 0.5295], ["O", 0.7958, 0.8458, 0.3344], ["O", 0.5983, 0.5747, 0.8348], ["O", 0.0458, 0.9852, 0.7433], ["O", 0.494, 0.7035, 0.6195], ["Ta", 0.4449, 0.8144, 0.5628], ["Ta", 0.0335, 0.3286, 0.3606], ["O", 0.374, 0.9893, 0.5595], ["Ta", 0.9527, 0.234, 0.4848], ["O", 0.5839, 0.9329, 0.3687], ["O", 0.5867, 0.9843, 0.5205], ["O", 0.8407, 0.5675, 0.8429], ["O", 0.7007, 0.3644, 0.3536], ["O", 0.4051, 0.2745, 0.3599], ["O", 0.6238, 0.3152, 0.6712], ["O", 0.2801, 0.5996, 0.6815], ["O", 0.5433, 0.7439, 0.5232], ["O", 0.5259, 0.1058, 0.2995], ["O", 0.3227, 0.0993, 0.4729], ["O", 0.3119, 0.0489, 0.8775], ["Hf", 0.0779, 0.5533, 0.5574], ["O", 0.169, 0.0957, 0.2639], ["Hf", 0.3151, 0.4975, 0.6172], ["O", 0.3538, 0.4729, 0.7975], ["Hf", 0.8943, 0.7328, 0.493], ["Hf", 0.6708, 0.696, 0.6362], ["O", 0.9883, 0.1391, 0.6447], ["O", 0.3477, 0.803, 0.4977], ["Hf", 0.5653, 0.3038, 0.4142], ["Hf", 0.0985, 0.1846, 0.714], ["Hf", 0.199, 0.6583, 0.7359], ["O", 0.9294, 0.7876, 0.574], ["Hf", 0.2576, 0.6464, 0.4352], ["O", 0.0836, 0.6358, 0.3944], ["O", 0.8337, 0.7103, 0.7629], ["O", 0.9551, 0.334, 0.4249], ["O", 0.508, 0.5049, 0.6481], ["O", 0.356, 0.6362, 0.2097], ["Hf", 0.1188, 0.8301, 0.3979], ["O", 0.469, 0.4039, 0.4448], ["O", 0.9084, 0.1413, 0.3535], ["O", 0.6965, 0.5701, 0.5166], ["Hf", 0.2295, 0.9816, 0.7309], ["O", 0.6165, 0.6563, 0.2624], ["O", 0.8954, 0.1158, 0.5517], ["O", 0.8544, 0.2153, 0.8275], ["Hf", 0.582, 0.1043, 0.6819], ["O", 0.635, 0.7588, 0.7045], ["O", 0.7429, 0.8608, 0.5834], ["O", 0.5353, 0.4073, 0.7507], ["O", 0.9217, 0.3643, 0.6853], ["O", 0.0461, 0.5349, 0.7886], ["O", 0.409, 0.0702, 0.7741], ["Hf", 0.4672, 0.7852, 0.6891], ["O", 0.202, 0.48, 0.3871], ["O", 0.1838, 0.2835, 0.3462], ["Ta", 0.8054, 0.4465, 0.6733], ["O", 0.2845, 0.6493, 0.5761], ["O", 0.9605, 0.4263, 0.3292], ["O", 0.7858, 0.5981, 0.6524], ["O", 0.107, 0.2225, 0.4737], ["O", 0.8542, 0.6083, 0.3135], ["O", 0.318, 0.856, 0.411], ["O", 0.9273, 0.9358, 0.5046], ["O", 0.2549, 0.3298, 0.6647], ["O", 0.1456, 0.9522, 0.6527], ["Ta", 0.2987, 0.0662, 0.6007], ["O", 0.8748, 0.074, 0.7437], ["Hf", 0.1356, 0.0573, 0.4779], ["O", 0.4863, 0.9157, 0.6313], ["O", 0.9423, 0.5934, 0.5145], ["O", 0.7754, 0.4449, 0.4406], ["Ta", 0.4352, 0.9607, 0.346], ["O", 0.5084, 0.1038, 0.4051], ["Hf", 0.9103, 0.2558, 0.6124], ["O", 0.2754, 0.184, 0.7309], ["Hf", 0.5154, 0.6891, 0.8144], ["O", 0.3924, 0.0914, 0.6714], ["O", 0.148, 0.0615, 0.5621], ["O", 0.9988, 0.6325, 0.7036], ["Hf", 0.7614, 0.961, 0.3836], ["O", 0.8731, 0.8561, 0.6623], ["O", 0.4046, 0.2483, 0.6008], ["O", 0.694, 0.859, 0.8007], ["O", 0.4122, 0.599, 0.4359], ["Hf", 0.7133, 0.0513, 0.7915], ["O", 0.101, 0.0139, 0.3975], ["O", 0.1452, 0.5292, 0.4891], ["Hf", 0.5087, 0.5564, 0.4944], ["O", 0.3849, 0.8043, 0.302], ["Ta", 0.8758, 0.5135, 0.3721], ["O", 0.9054, 0.6983, 0.4088], ["O", 0.5808, 0.3024, 0.8461], ["O", 0.6152, 0.8818, 0.2475], ["O", 0.5755, 0.958, 0.7289], ["O", 0.1027, 0.4106, 0.5984], ["O", 0.7963, 0.4583, 0.7545], ["Hf", 0.225, 0.1281, 0.3369], ["O", 0.5948, 0.2467, 0.4923], ["Hf", 0.9968, 0.7542, 0.6413], ["O", 0.2871, 0.8386, 0.7071], ["Ta", 0.4658, 0.7105, 0.269], ["O", 0.3992, 0.5713, 0.3172], ["O", 0.7178, 0.1531, 0.6288], ["Hf", 0.9266, 0.335, 0.7674], ["O", 0.8089, 0.0819, 0.4533], ["Hf", 0.4396, 0.0147, 0.4788], ["Hf", 0.4316, 0.3185, 0.6798], ["Ta", 0.471, 0.112, 0.8406], ["O", 0.7181, 0.8238, 0.4424], ["Ta", 0.7211, 0.6644, 0.3188], ["O", 0.8535, 0.4374, 0.6011], ["H", 0.2671, 0.558, 0.2093], ["H", 0.1561, 0.1394, 0.2343], ["H", 0.7083, 0.9057, 0.2469], ["H", 0.5901, 0.2004, 0.3063], ["H", 0.2611, 0.4304, 0.7831], ["H", 0.4796, 0.8253, 0.8843], ["H", 0.249, 0.9906, 0.9044], ["H", 0.3925, 0.4178, 0.7862]]}, "definitions": "The barrier for holes is the channel's valence edge less the insulator's, and that for electrons is the insulator's conduction edge less the channel's. By our own rule, the glass's valence edge passes over one filled level for every 20 anions, which in oxides usually puts it 0.2 to 0.7 eV under the highest, and with nitrogen can put it further. Its conduction edge passes over up to as many empty levels that are spread over fewer than ten atoms.", "run_times": ["r²SCAN and HSE06 on the channel in our DFT code, 2 runs (3 to 12 atoms): 10 to 58 s each on 16 vCPUs (AMD EPYC).", "melt, quench and vibrations of the glass with PET-MAD, 6 runs (104 atoms): 1,465 to 3,469 s each on 4 vCPUs (AMD EPYC, Intel Xeon).", "r²SCAN relaxation of the glass in our DFT code, 6 runs (104 atoms): 164 to 480 s each on 16 vCPUs (AMD EPYC).", "levels of the glass in our DFT code, once with HSE06 and twice with dielectric-dependent PBE0, 6 runs (104 atoms): 425 to 805 s each on 16 vCPUs (AMD EPYC, Intel Xeon).", "melt and quench of the film with PET-MAD, 16 runs (138 atoms): 1,386 to 2,705 s each on 4 vCPUs (AMD EPYC, Intel Xeon).", "relaxation of the sheet on the film with PET-MAD and D3, 16 runs (174 atoms): 531 to 1,903 s each on 4 vCPUs (AMD EPYC).", "r²SCAN+rVV10 relaxation of the stack in our DFT code, 16 runs (174 atoms): 108 to 209 s each on 16 vCPUs (AMD EPYC, Intel Xeon)."]}